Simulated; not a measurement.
{"material": "amorphous SiO₂/largely crystalline HfO₂ with an oxide layer of 75% Gd and 25% Be", "family": "dipole layers between amorphous silica and largely crystalline hafnia", "design": {"dopant": "Be", "codopant": "Gd", "share": 75}, "added_cations_1e14_per_cm2": {"Be": 1.81, "Gd": 5.44}, "method": "Learned potentials made this structure. NEP89 quenched the two films, and PET-MAD relaxed them, and then, with every mass set to 25 u, melted the middle of the stack at 5000 K, held it at 3200 K for 4.5 ps, cooled it to 1400 K in 9 ps and then to 100 K, and relaxed it. r²SCAN in VASP at 420 eV (PAW, Γ point, dipole correction) then relaxed it for up to 12 steps, towards 0.12 eV/Å. Atoms tagged 0 stayed where the potentials put them, and those tagged 2 moved as one body. A threshold shift is the vacuum step of a blank, which is the same stack with a layer of HfO₂, less this stack's. The learned potential is poor for open 4f shells, so it melted Y in place of Gd, and only the DFT relaxation tells the two apart. There Gd is trivalent, with its 4f electrons held in the core, so their levels are left out of the gap. Our DFT code has no PAW file of Eu, Gd or Yb with 4f in the core, so VASP calculated these cells. The undoped ones are our DFT code's.", "check_against_measurements": "This method missed its check: for six elements, differences between mean shifts were 0.32 V off, where 0.25 was allowed and predicting no change gives 0.44. That supports a large change's direction, and not its size. The other quantities are unchecked. No measured shift was compared for Be. Measured with Gd alone, in other stacks: about −0.35 V from a cap of unknown dose, though +0.11 V without the gate's silicon overlayer (Caraveo-Frescas et al., Applied Physics Letters, 2012).", "limits": "There is no silicon channel, gate metal or fixed charge, and the layer was put at the interface by hand. The potentials have no explicit long-range electrostatics. PET-MAD's energies favour large dipoles more than r²SCAN's do, so it probably exaggerates differences between layers. The slab's free faces can set its gap. The melt's height is fixed by an assumed volume for each oxide, which the added thickness mostly repeats.", "note": "This is one small glass. Its step scatters from glass to glass by 0.6 to 1.2 V, depending on the layer, so only the mean of many is a prediction. A state's shares are of its weight inside VASP's PAW spheres, and another division would give other shares.", "zero_of_the_shifts": "The blank only adds HfO₂ to HfO₂, which should shift nothing, yet its vacuum step lies 0.26 ± 0.05 V from that of the stack with no layer, for an unknown cause. So the zero of these shifts is unsure by about that much, and those from the blank were mostly more negative than the measured ones.", "threshold_shift_of_all_cells_V": {"mean": -0.339, "standard_error": 0.062, "cells": 125, "mean_from_the_stack_with_no_layer": -0.072}, "r2SCAN": {"vacuum_step_hafnia_less_silica_eV": -1.246, "slab_gap_eV": 4.196, "highest_filled_state_shares": {"Si": 0.0, "O": 0.91, "Hf": 0.07, "Gd": 0.01, "Be": 0.0}, "lowest_empty_state_shares": {"Si": 0.0, "O": 0.13, "Hf": 0.86, "Gd": 0.0, "Be": 0.0}, "threshold_shift_V": 0.284, "largest_force_left_eV_per_angstrom": 0.217, "dopants": {"Be": {"effective_coordination_number": 2.9, "oxygen_bond_angstrom": 1.556, "share_of_its_oxygens_on_Si": 0.33, "share_of_its_oxygens_on_Hf": 0.5}, "Gd": {"effective_coordination_number": 5.58, "oxygen_bond_angstrom": 2.298, "share_of_its_oxygens_on_Si": 0.38, "share_of_its_oxygens_on_Hf": 0.81}}, "Si_O_Si_bridges": 40, "oxygens_on_one_Si": 15, "O_O_bonds": 0}, "structure_from_the_learned_potentials": {"cell_angstrom": [10.5, 10.5, 29.0], "elements": "Si O Si O O Si Si O Si O O O O Si O Si O O O O Si O Si O O Si Si Si O O O O Si O O Si O O O Si O O O Si O Si O O O O O O O Si Si O O O O O O O Si Si Si O Si O O Si O O Hf Hf Hf Hf Hf O O O Hf Hf O Hf Hf O O O O O O Hf O O O O O O Hf Hf O Hf O O O O O O Hf O O O Hf O Hf O Hf Hf O O O O O Hf O Hf O O O O O Hf Hf O Hf Hf O O O O O O O O Gd O O Gd O O O Gd O Be O Be O O Gd Gd O Gd O", "tags": "1111001010010000000001011110000101010010101000101011001100011111111100112221222221112211211212121111121211121212221211212212121212211221211121221111111111111111111", "positions_angstrom": [[7.049, 4.751, 9.28], [4.416, 2.666, 12.05], [9.159, 0.016, 11.568], [0.921, 9.742, 14.02], [0.617, 8.298, 5.935], [5.634, 7.336, 8.615], [5.538, 3.893, 11.833], [6.863, 6.361, 9.065], [7.468, 8.615, 13.059], [8.092, 10.269, 8.011], [0.619, 5.64, 6.07], [4.994, 8.018, 9.938], [3.835, 1.949, 5.444], [0.667, 4.243, 6.9], [4.625, 6.351, 7.789], [8.202, 0.136, 6.416], [4.425, 3.103, 7.686], [7.179, 9.641, 5.605], [0.771, 4.534, 8.499], [8.822, 2.155, 8.645], [4.677, 1.736, 8.524], [5.818, 4.139, 10.218], [8.435, 2.931, 7.278], [2.161, 9.086, 10.394], [6.683, 3.356, 12.822], [1.423, 4.616, 11.635], [3.099, 2.043, 11.257], [1.352, 7.004, 6.531], [7.817, 1.752, 6.294], [5.42, 7.312, 5.443], [9.778, 3.491, 6.578], [8.276, 6.046, 12.295], [3.579, 0.453, 6.087], [2.673, 5.204, 15.416], [2.006, 3.444, 6.468], [4.929, 8.5, 11.485], [9.753, 10.49, 5.936], [1.272, 7.04, 8.164], [1.872, 5.749, 10.547], [5.799, 8.831, 6.009], [3.658, 7.837, 12.325], [2.869, 7.014, 5.982], [2.387, 0.889, 12.074], [7.788, 0.97, 9.059], [6.238, 1.427, 8.848], [0.658, 9.84, 6.432], [8.344, 4.464, 10.163], [2.009, 0.063, 5.878], [9.96, 6.437, 10.046], [0.725, 9.852, 8.041], [7.929, 0.637, 10.648], [8.67, 9.04, 12.072], [3.978, 0.544, 7.665], [3.627, 3.347, 6.29], [9.167, 5.448, 11.144], [10.256, 10.276, 10.376], [5.976, 8.555, 7.602], [4.214, 4.76, 5.691], [7.401, 4.099, 7.801], [1.924, 5.042, 13.143], [4.74, 10.048, 11.887], [3.722, 1.717, 9.819], [1.189, 5.155, 14.71], [0.836, 5.969, 9.308], [0.032, 2.654, 16.217], [4.975, 5.239, 12.569], [0.982, 9.659, 9.611], [10.339, 4.498, 11.77], [4.566, 9.791, 5.526], [4.319, 6.324, 6.187], [9.653, 0.88, 12.793], [2.06, 3.255, 11.133], [7.036, 4.381, 22.025], [9.624, 2.628, 23.124], [4.373, 9.63, 23.116], [3.665, 6.343, 13.768], [9.626, 9.627, 23.121], [8.477, 0.881, 23.549], [5.627, 6.129, 21.541], [2.906, 6.13, 21.736], [1.79, 4.381, 22.028], [5.406, 6.107, 19.345], [4.231, 4.422, 19.703], [0.688, 2.383, 19.391], [9.623, 6.126, 23.123], [5.668, 4.383, 23.5], [9.833, 7.91, 19.596], [1.336, 4.368, 19.699], [0.417, 7.883, 23.49], [4.394, 8.215, 19.062], [5.474, 9.426, 16.565], [1.79, 7.881, 22.02], [7.508, 9.624, 18.222], [8.476, 4.381, 23.552], [6.272, 7.926, 12.214], [0.416, 4.376, 23.497], [0.108, 1.316, 15.379], [6.641, 2.661, 17.738], [2.74, 9.687, 13.1], [7.379, 9.334, 15.855], [2.447, 9.461, 17.259], [7.039, 7.876, 22.021], [3.798, 0.194, 14.397], [2.903, 2.633, 21.74], [2.779, 7.946, 14.746], [7.757, 7.74, 14.397], [6.878, 6.338, 17.829], [0.378, 2.623, 21.542], [5.23, 2.73, 19.339], [8.158, 6.127, 21.73], [6.827, 7.782, 19.924], [5.624, 2.639, 21.54], [7.04, 0.881, 22.022], [2.903, 9.631, 21.728], [2.69, 9.534, 19.206], [5.666, 0.882, 23.489], [8.05, 1.168, 18.068], [5.864, 9.609, 19.43], [8.477, 7.873, 23.549], [6.788, 4.38, 19.625], [8.152, 2.632, 21.735], [3.226, 7.884, 23.547], [5.484, 1.99, 15.389], [4.374, 2.632, 23.126], [1.89, 7.868, 19.96], [1.787, 0.88, 22.022], [1.823, 0.849, 19.857], [3.226, 0.879, 23.547], [1.53, 6.543, 17.603], [0.375, 9.632, 21.536], [5.667, 7.881, 23.493], [8.382, 7.668, 18.415], [7.814, 4.526, 17.738], [3.226, 4.384, 23.557], [4.375, 6.131, 23.126], [0.573, 6.38, 19.319], [5.626, 9.626, 21.533], [9.068, 8.354, 16.638], [5.175, 6.621, 14.923], [4.376, 5.931, 17.674], [0.382, 6.126, 21.543], [4.328, 0.348, 18.983], [0.417, 0.876, 23.496], [8.149, 9.628, 21.739], [2.789, 4.526, 17.711], [7.068, 4.316, 15.855], [6.73, 1.03, 19.81], [5.638, 1.18, 13.385], [9.344, 5.683, 18.331], [3.975, 2.638, 17.783], [9.567, 1.378, 19.26], [4.037, 7.729, 16.601], [0.321, 3.901, 15.208], [6.338, 2.97, 16.114], [0.315, 6.467, 14.735], [0.037, 0.568, 14.022], [8.038, 0.612, 16.176], [9.177, 2.948, 17.14], [4.04, 0.765, 16.514], [6.96, 5.565, 13.956], [1.191, 2.702, 17.414], [0.728, 8.264, 15.744], [6.972, 9.982, 13.866]]}, "structure_after_r2SCAN": {"cell_angstrom": [10.5, 10.5, 29.0], "elements": "Si O Si O O Si Si O Si O O O O Si O Si O O O O Si O Si O O Si Si Si O O O O Si O O Si O O O Si O O O Si O Si O O O O O O O Si Si O O O O O O O Si Si Si O Si O O Si O O Hf Hf Hf Hf Hf O O O Hf Hf O Hf Hf O O O O O O Hf O O O O O O Hf Hf O Hf O O O O O O Hf O O O Hf O Hf O Hf Hf O O O O O Hf O Hf O O O O O Hf Hf O Hf Hf O O O O O O O O Gd O O Gd O O O Gd O Be O Be O O Gd Gd O Gd O", "tags": "1111001010010000000001011110000101010010101000101011001100011111111100112221222221112211211212121111121211121212221211212212121212211221211121221111111111111111111", "positions_angstrom": [[7.11, 4.769, 9.263], [4.567, 2.723, 12.021], [9.319, 0.082, 11.518], [1.217, 9.715, 13.857], [0.617, 8.298, 5.935], [5.634, 7.336, 8.615], [5.685, 3.926, 11.75], [6.863, 6.361, 9.065], [7.775, 8.563, 12.887], [8.092, 10.269, 8.011], [0.619, 5.64, 6.07], [5.014, 8.061, 9.886], [3.835, 1.949, 5.444], [0.667, 4.243, 6.9], [4.625, 6.351, 7.789], [8.202, 0.136, 6.416], [4.425, 3.103, 7.686], [7.179, 9.641, 5.605], [0.771, 4.534, 8.499], [8.822, 2.155, 8.645], [4.677, 1.736, 8.524], [5.879, 4.107, 10.132], [8.435, 2.931, 7.278], [2.223, 9.151, 10.389], [6.91, 3.402, 12.645], [1.563, 4.704, 11.596], [3.214, 2.106, 11.287], [1.352, 7.004, 6.531], [7.817, 1.752, 6.294], [5.42, 7.312, 5.443], [9.778, 3.491, 6.578], [8.435, 6.229, 12.205], [3.579, 0.453, 6.087], [3.132, 5.224, 15.225], [2.006, 3.444, 6.468], [5.133, 8.589, 11.39], [9.753, 10.49, 5.936], [1.272, 7.04, 8.164], [1.982, 5.79, 10.463], [5.799, 8.831, 6.009], [3.89, 7.916, 12.229], [2.869, 7.014, 5.982], [2.527, 0.963, 12.128], [7.788, 0.97, 9.059], [6.238, 1.427, 8.848], [0.658, 9.84, 6.432], [8.409, 4.511, 10.163], [2.009, 0.063, 5.878], [10.032, 6.478, 10.002], [0.725, 9.852, 8.041], [7.987, 0.652, 10.666], [8.969, 9.031, 11.896], [3.978, 0.544, 7.665], [3.627, 3.347, 6.29], [9.28, 5.502, 11.096], [10.407, 10.553, 10.308], [5.976, 8.555, 7.602], [4.214, 4.76, 5.691], [7.401, 4.099, 7.801], [2.176, 5.229, 13.02], [4.932, 10.141, 11.743], [3.745, 1.73, 9.827], [1.6, 5.213, 14.626], [0.889, 5.971, 9.281], [0.695, 2.623, 16.029], [5.192, 5.299, 12.446], [1.07, 9.766, 9.599], [10.474, 4.599, 11.762], [4.566, 9.791, 5.526], [4.319, 6.324, 6.187], [9.83, 0.893, 12.778], [2.174, 3.315, 11.16], [7.839, 4.435, 21.714], [10.426, 2.682, 22.813], [5.176, 9.684, 22.806], [3.988, 6.434, 13.634], [10.428, 9.682, 22.81], [9.28, 0.936, 23.238], [6.43, 6.183, 21.23], [3.708, 6.184, 21.425], [2.592, 4.435, 21.717], [6.15, 6.14, 19.083], [5.034, 4.455, 19.47], [1.376, 2.403, 19.098], [10.426, 6.181, 22.812], [6.47, 4.438, 23.189], [10.607, 8.044, 19.123], [2.042, 4.416, 19.369], [1.22, 7.937, 23.179], [5.098, 8.278, 18.883], [6.065, 9.507, 16.507], [2.593, 7.936, 21.709], [8.222, 9.661, 17.947], [9.278, 4.435, 23.241], [6.51, 8.03, 12.032], [1.219, 4.43, 23.187], [0.64, 1.276, 15.214], [7.372, 2.658, 17.539], [3.049, 9.746, 13.03], [7.892, 9.439, 15.639], [3.058, 9.59, 17.159], [7.842, 7.93, 21.711], [4.174, 0.282, 14.261], [3.705, 2.687, 21.429], [3.202, 8.06, 14.626], [8.028, 7.749, 14.268], [7.577, 6.322, 17.548], [1.181, 2.677, 21.231], [5.979, 2.729, 19.103], [8.96, 6.181, 21.419], [7.584, 7.831, 19.62], [6.427, 2.693, 21.23], [7.843, 0.935, 21.711], [3.705, 9.686, 21.418], [3.423, 9.622, 19.068], [6.469, 0.936, 23.178], [8.789, 1.169, 17.85], [6.579, 9.651, 19.115], [9.279, 7.928, 23.238], [7.578, 4.419, 19.386], [8.955, 2.687, 21.424], [4.029, 7.939, 23.236], [6.097, 1.978, 15.215], [5.176, 2.686, 22.815], [2.63, 7.914, 19.69], [2.59, 0.935, 21.711], [2.583, 0.956, 19.592], [4.029, 0.933, 23.237], [2.276, 6.695, 17.354], [1.178, 9.686, 21.225], [6.47, 7.935, 23.182], [9.055, 7.684, 18.1], [8.533, 4.536, 17.512], [4.029, 4.438, 23.246], [5.178, 6.186, 22.815], [1.286, 6.469, 19.025], [6.428, 9.681, 21.222], [9.553, 8.399, 16.307], [5.527, 6.657, 14.755], [5.06, 5.998, 17.47], [1.185, 6.18, 21.232], [5.064, 0.453, 18.847], [1.219, 0.93, 23.185], [8.952, 9.682, 21.429], [3.502, 4.541, 17.504], [7.78, 4.225, 15.655], [7.512, 1.047, 19.549], [6.035, 1.212, 13.174], [10.059, 5.727, 18.077], [4.706, 2.704, 17.584], [10.36, 1.257, 18.989], [4.524, 7.807, 16.471], [0.838, 3.86, 15.001], [7.085, 2.851, 15.915], [0.706, 6.49, 14.82], [0.366, 0.552, 13.872], [8.594, 0.718, 15.932], [9.934, 2.964, 17.069], [4.558, 0.846, 16.357], [7.274, 5.527, 13.91], [1.958, 2.629, 17.111], [1.236, 8.379, 15.706], [7.343, 9.983, 13.68]]}, "run_times": ["melt and quench of 2 cells with the learned potential PET-MAD, 64 runs (163 atoms): 2,070 to 7,181 s each on 4 vCPUs (AMD EPYC, Intel Xeon).", "r²SCAN relaxation in VASP, 127 runs (163 atoms): 736 to 7,932 s each on 16 vCPUs (AMD EPYC, Intel Xeon).", "HSE06 single point in VASP, 4 runs (163 atoms): 1,262 to 3,246 s each on 16 vCPUs (AMD EPYC)."]}